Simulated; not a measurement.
{"formula": "Zn(BH4)2", "space_group": "I4_122", "property": "band gap", "method": {"name": "HSE06, without phonons or spin–orbit coupling, but for the values that name the coupling", "program": "dft"}, "notes": ["Coordinates of k are in the reciprocal axes of the conventional cell."], "caution": "The crystal's structure or ground state is in some doubt; see the notes after the results.", "structure": {"cell": {"a": 6.863, "c": 12.187}, "sites": [["Zn", "4a", 0, 0, 0], ["B", "8f", 0.9356, 0.25, 0.125], ["H", "16g", 0.0474, 0.2479, 0.2044], ["H", "16g", 0.1085, 0.6673, 0.3874]], "relaxed_in": "r²SCAN", "starting_structure": "a calculated one from the Materials Project"}, "values": {"band_gap_eV": 6.23, "gap_type": "indirect", "valence_top_at": "zone-boundary point k = (0, 0, 1)", "conduction_bottom_at": "Γ", "least_direct_gap_eV": 6.67, "least_direct_gap_at": "Γ", "band_gap_with_spin_orbit_eV": 6.23}, "ground_state": {"method": "r²SCAN", "program": "dft", "energy_above_hull_meV_per_atom": 6, "band_gap_eV": 5.23, "magnetic_order": "none"}, "notes_on_the_results": {"notes": ["Spin–orbit coupling doesn't change the gap in r²SCAN on this structure, and so is taken not to change HSE06's.", "The remaining notes are on the crystal's structure and ground state.", "Learned potentials relaxed some other structures of this formula and put them higher, and DFT didn't calculate them, so one may still be lower."], "on_the_method": {"known_error": "In our tests on 19 crystals other than halides to which it gave over 6 eV, HSE06 missed the measured gap, mostly an edge of absorption, by 0.65 eV on average, and was usually too narrow."}}, "run_times": {"this_property": ["HSE06 single point with band energies (22 atoms, 16 k-points, bands at 1 k-point): 8 s on 16 vCPUs (Intel Xeon).", "r²SCAN+SOC single point with band energies (22 atoms, 32 k-points, with a search for the band edges over many further k-points): 21 s on 16 vCPUs (Intel Xeon).", "Together these used 7.7 vCPU-minutes.", "Of these, the runs added for a study of the band edges with spin–orbit coupling (methods run: r²SCAN+SOC) used 5.6 vCPU-minutes.", "A calculation may also rest on runs that weren't added for it."]}}